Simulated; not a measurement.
{"material": "amorphous Ti₃₃Pb₂₈Nb₂₀Si₁₉ oxide", "nominal_atomic_percent": {"Nb": 7.09, "O": 64.54, "Pb": 9.93, "Si": 6.74, "Ti": 11.7}, "how_its_cells_were_made": "The learned potential PET-MAD-S 1.6 cooled 6 melts of about 100 atoms (starting temperature 3500 to 4100 K) at 77 to 90 K/ps, with its pressure corrected to DFT's, to 45% of their starting temperature, and then to 300 K in a few ps. VASP, in r²SCAN+rVV10 without spin, then relaxed each glass's atoms and volume at 0 K. Springs kept the hot anions from pairing. So fast a quench leaves more disorder than a real glass has, and the composition may really crystallise or unmix.", "cell": "Number 4 of 6. One cell's values scatter about the glass's.", "atoms_in_the_cell": {"Nb": 6, "O": 63, "Pb": 10, "Si": 7, "Ti": 12}, "structure": {"method": "A learned potential's quench, last relaxed in r²SCAN+rVV10 by our DFT code.", "cubic_cell_side_angstrom": 11.337, "positions_angstrom": {"Nb": [[1.33, 2.69, 8.1], [3.3, 7.77, 7.59], [1.92, 5.87, 11.24], [0.03, 1.23, 2.3], [4.98, 1.91, 7.62], [8.95, 6.14, 6.47]], "O": [[5.34, 4.0, 7.24], [9.56, 1.0, 3.37], [1.17, 2.3, 9.91], [6.5, 2.37, 8.62], [7.3, 6.25, 7.67], [5.75, 0.2, 7.12], [0.14, 3.06, 3.49], [0.18, 5.29, 10.41], [8.54, 3.7, 3.56], [9.38, 2.05, 6.04], [4.92, 6.9, 2.91], [3.38, 2.91, 8.31], [5.35, 7.73, 8.5], [3.37, 9.29, 8.67], [2.85, 4.35, 10.81], [1.9, 9.74, 4.38], [10.56, 6.3, 7.97], [5.28, 5.12, 9.43], [7.64, 2.36, 1.49], [1.44, 1.93, 1.42], [4.1, 8.43, 6.0], [4.38, 2.11, 5.77], [1.17, 0.98, 4.37], [10.72, 7.3, 5.51], [10.28, 4.63, 5.88], [10.69, 3.03, 8.07], [1.17, 3.05, 6.04], [0.04, 10.02, 6.37], [6.52, 9.14, 6.36], [0.31, 10.7, 2.23], [4.0, 0.69, 8.98], [4.76, 1.68, 3.19], [10.76, 9.63, 0.03], [1.01, 7.72, 10.58], [3.19, 6.55, 9.24], [8.39, 4.19, 7.29], [7.47, 9.44, 9.07], [3.67, 5.91, 6.82], [8.1, 6.22, 4.93], [1.72, 4.63, 8.11], [6.97, 1.22, 4.48], [6.59, 11.31, 2.13], [9.37, 4.47, 1.17], [10.84, 8.74, 8.96], [8.92, 8.08, 7.09], [7.03, 4.96, 1.62], [10.11, 1.38, 0.94], [5.15, 8.84, 11.11], [3.56, 6.89, 0.4], [3.17, 10.78, 6.55], [9.04, 10.24, 1.79], [7.86, 4.39, 10.03], [9.21, 6.85, 10.67], [5.15, 4.17, 4.08], [10.77, 8.22, 2.35], [6.51, 6.67, 11.04], [7.83, 0.18, 10.93], [1.35, 5.62, 1.6], [1.45, 0.85, 7.54], [1.46, 7.79, 7.17], [2.75, 3.16, 3.97], [1.44, 10.47, 9.86], [5.16, 10.63, 4.27]], "Pb": [[3.07, 2.13, 11.22], [4.1, 8.64, 1.83], [1.05, 7.84, 3.76], [4.74, 4.96, 1.88], [7.48, 9.06, 11.32], [7.9, 0.29, 8.6], [10.67, 5.2, 2.98], [10.31, 3.14, 10.57], [5.58, 6.31, 5.03], [1.2, 5.51, 6.14]], "Si": [[1.33, 2.6, 4.52], [10.53, 9.64, 1.64], [9.74, 3.41, 6.82], [0.46, 9.25, 10.2], [4.32, 2.81, 4.31], [5.89, 0.52, 3.46], [8.09, 3.79, 2.01]], "Ti": [[1.51, 10.88, 5.6], [7.95, 5.62, 11.28], [3.73, 4.84, 8.32], [7.06, 8.23, 7.79], [8.59, 2.0, 4.38], [6.7, 4.47, 8.41], [10.87, 8.4, 6.98], [2.66, 10.98, 8.49], [10.73, 6.79, 9.68], [4.99, 10.14, 6.0], [8.22, 0.56, 1.27], [4.88, 7.23, 10.27]]}}, "density": {"method": "The volume that VASP's r²SCAN+rVV10 gave after the learned potential's quench.", "known_error": "It was 4% from the measured density (root mean square) in 45 oxide glasses and dense films.", "g_per_cm3": 5.02}, "thermal_conductivity": {"method": "Calculated by the harmonic theory of Allen and Feldman, in r²SCAN+rVV10 without spin, by our plane-wave PAW DFT code. That relaxed the cell's atoms again at its volume, to 0.003 eV/Å, and found its force constants by perturbation theory, at 500 eV and Γ. They were interpolated to 4×4×4 wavevectors, with the long-ranged forces of the Born charges. A mode's diffusivity sums its couplings to the others by the heat flux, and we gave that sum's delta function a Gaussian's standard deviation of 1.1 meV, which is four spacings of the lower half of the modes. The modes have Bose–Einstein statistics, and the structure is frozen at every temperature. Anharmonicity, the long free paths of sound waves, any electrons' heat and a film's interfaces are left out.", "known_error": "It usually reads low, and it failed its check on films. For about 55 bulk oxide glasses at room temperature, it gave a median 0.8 of the measured value, and 0.65 to 1.1 for eight in ten. About a quarter of those were measured as diffusivities, which we multiplied by our own heat capacities. For 19 oxide and nitride films the median was 0.8 too, but that range was 0.5 to 1.6, and it predicted the changes between one laboratory's films no better than assuming none. In–Zn and In–Ga–Zn oxides read 0.45 to 0.75, and no oxide of Hf or Zr could be checked. Other temperatures are nearly unchecked, and the cold values can be much lower still, as Si₃N₄'s was at 100 K.", "at_300_k_w_per_m_k": 0.577, "along_x_y_and_z_at_300_k_w_per_m_k": [0.653, 0.593, 0.484], "by_temperature_w_per_m_k": {"100 K": 0.284, "150 K": 0.393, "200 K": 0.473, "250 K": 0.533, "300 K": 0.577, "400 K": 0.635, "500 K": 0.669, "600 K": 0.69}}, "dielectric_response": {"method": "Perturbation theory in r²SCAN+rVV10 by our DFT code, on a shifted 2×2×2 mesh, with the ions' part from the harmonic modes at Γ. One soft mode can dominate that part in a cell.", "known_error": "These weren't themselves checked against measurements. In 356 oxide cells both constants were a median 2% above those of a method in VASP, whose static constant erred by about 25% against measured oxides. That one was 1.6 to 1.8 times too high for five of nine films with much La or Zr, and only 0.4 to 0.6 of the four highest measured constants, those of Nb₂O₅, SrTa₂O₆, LaLuO₃ and a bismuth borate.", "electronic_dielectric_constant": 4.2, "static_dielectric_constant": 17.4, "mean_born_charges_e": {"Nb": 5.67, "O": -2.32, "Pb": 3.05, "Si": 3.72, "Ti": 4.64}}, "run_times": ["r²SCAN+rVV10 relaxation, perturbation theory with a field and Allen–Feldman sums in our DFT code (98 atoms): 668 s on 16 vCPUs (AMD EPYC)."]}